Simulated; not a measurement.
{"formula": "C12H9F3N2Si", "space_group": "P-1", "property": "orbital make-up of the electronic states", "method": {"name": "r²SCAN+rVV10, with Löwdin's projections of the states", "program": "our DFT code", "known_error": "In our tests on 61 crystals, our DFT code and VASP agreed within 0.05 eV on a centre and 1 point on a share nine times in ten, but another choice of orbitals often changes a share by 10 to 60% of itself, and typically moves a centre by 0.1 eV, or by 0.3 for an early metal's d and 0.7 for a metal's p."}, "notes": ["Our DFT code projects the states on free atoms' orbitals, made orthogonal by Löwdin's method, and our own script averages over energy, so counts and shares are approximate.", "A shell's centre is the mean energy of the middle 80% of its filled states, over all its element's atoms, and its marks are the means around their 10% and 90% points. Its count includes its share of the bonds, so a formally empty shell has one too.", "What a shell has below the lowest energy that is counted, as in the 2s bands of N, O and F, is left out, so its count can be short.", "Energies are from the valence-band top, and states are counted down to −12 eV. A shell may have gaps between its marks, so its centre is a mean and needn't be a level. Weight in a distant band can pull a mark far out, and the centre too.", "The shares of the highest filled and the lowest empty state are means over any states that are degenerate with them. Those within 0.3 eV can differ, since a flatter band nearby can outweigh that state.", "The rest of the states lies in shells that aren't named, such as most elements' outer s, or in no orbital, as between the atoms."], "caution": "The crystal's structure or ground state is in some doubt; see the notes after the results.", "structure": {"cell": {"a": 7.782, "b": 8.293, "c": 9, "alpha": 78.97, "beta": 70.71, "gamma": 84.13}, "sites": [["N", "2i", 0.1133, 0.3303, 0.1336], ["N", "2i", 0.1666, 0.4727, 0.1198], ["H", "2i", 0.08, 0.4269, 0.4066], ["H", "2i", 0.0916, 0.9244, 0.8025], ["H", "2i", 0.1168, 0.697, 0.3242], ["H", "2i", 0.2943, 0.0418, 0.5382], ["H", "2i", 0.3073, 0.9282, 0.2975], ["H", "2i", 0.3118, 0.7612, 0.0248], ["H", "2i", 0.3736, 0.3275, 0.4458], ["H", "2i", 0.5083, 0.3932, 0.6184], ["H", "2i", 0.4698, 0.1435, 0.2433], ["Si", "2i", 0.2374, 0.2148, 0.9225], ["C", "2i", -0.0021, 0.7383, 0.7137], ["C", "2i", 0.0048, 0.674, 0.5785], ["C", "2i", 0.0988, 0.8737, 0.6984], ["C", "2i", 0.1145, 0.7436, 0.4297], ["C", "2i", 0.2126, 0.9396, 0.5485], ["C", "2i", 0.2206, 0.8755, 0.4146], ["C", "2i", 0.2878, 0.5261, 0.9676], ["C", "2i", 0.3394, 0.4192, 0.8557], ["C", "2i", 0.3559, 0.6823, 0.935], ["C", "2i", 0.4626, 0.4737, 0.7068], ["C", "2i", 0.4781, 0.7344, 0.7847], ["C", "2i", 0.469, 0.369, 0.3287], ["F", "2i", 0.0344, 0.1901, 0.9278], ["F", "2i", 0.3048, 0.0752, 0.0429], ["F", "2i", 0.3403, 0.1365, 0.7614]], "relaxed_in": "r²SCAN+rVV10", "starting_structure": "a measured one from the Crystallography Open Database"}, "values": {"filled_shells": {"N 2p": {"electrons_per_atom": 3.1, "centre_eV": -4.74, "lower_mark_eV": -9.0, "upper_mark_eV": -0.7}, "H 1s": {"electrons_per_atom": 0.7, "centre_eV": -5.49, "lower_mark_eV": -9.4, "upper_mark_eV": -2.8}, "Si 3p": {"electrons_per_atom": 0.9, "centre_eV": -5.75, "lower_mark_eV": -8.3, "upper_mark_eV": -1.9}, "C 2p": {"electrons_per_atom": 2.8, "centre_eV": -4.42, "lower_mark_eV": -9.1, "upper_mark_eV": -0.9}, "F 2p": {"electrons_per_atom": 5.6, "centre_eV": -5.03, "lower_mark_eV": -7.3, "upper_mark_eV": -3.5}}, "shares_within_0.3_eV_of_the_valence_band_top_percent": {"C 2p": 85, "N 2p": 13, "the rest": 1}, "shares_within_0.3_eV_of_the_conduction_band_bottom_percent": {"N 2p": 50, "C 2p": 44, "Si 3p": 2, "F 2p": 2, "the rest": 2}, "shares_of_the_highest_filled_state_percent": {"C 2p": 86, "N 2p": 12, "the rest": 1}, "shares_of_the_lowest_empty_state_percent": {"N 2p": 50, "C 2p": 44, "Si 3p": 3, "F 2p": 2, "the rest": 2}}, "ground_state": {"method": "r²SCAN+rVV10", "program": "our DFT code", "energy_above_hull_meV_per_atom": 273, "magnetic_order": "none"}, "notes_on_the_results": {"notes": ["The remaining notes are on the crystal's structure and ground state.", "Its volume ends 10% smaller than in the measured structure from which it began. The calculation leaves out thermal and zero-point expansion.", "In our tests on crystals of molecules, so narrow a gap in r²SCAN+rVV10 was typically 25 to 40% narrower than HSE06's, which may itself be too narrow."]}, "run_times": {"this_property": ["Our DFT code, r²SCAN+rVV10 single point with density of states (54 atoms, 36 k-points, 392-point k-mesh for the density of states): 84 s on 16 vCPUs (AMD EPYC)."]}}